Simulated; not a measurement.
{"formula": "Ni6Pt5", "space_group": "P1", "property": "band gap", "method": {"name": "HSE06, without phonons or spin–orbit coupling", "program": "dft", "known_error": "In our tests HSE06 closed several narrow gaps, of up to 0.3 eV, and an optical one of 0.75 eV. A zero can also be false where the real crystal has a lower symmetry."}, "notes": ["The remaining notes are on the crystal's structure and ground state.", "r²SCAN can give a metal moments that are too large, or that the real one lacks, and can choose the wrong order."], "structure": {"cell": {"a": 4.531, "b": 5.943, "c": 5.954, "alpha": 107.84, "beta": 104.86, "gamma": 98.08}, "sites": [["Ni", "1a", 0, 0, 0], ["Ni", "1a", 0.0891, 0.8124, 0.3644], ["Ni", "1a", 0.1842, 0.6329, 0.7233], ["Ni", "1a", 0.2741, 0.4515, 0.0983], ["Ni", "1a", 0.3632, 0.2691, 0.4517], ["Ni", "1a", 0.6273, 0.7189, 0.5412], ["Pt", "1a", 0.4492, 0.0703, 0.8085], ["Pt", "1a", 0.5277, 0.8988, 0.1806], ["Pt", "1a", 0.7371, 0.552, 0.9091], ["Pt", "1a", 0.8248, 0.3742, 0.2829], ["Pt", "1a", 0.9204, 0.1826, 0.638]], "relaxed_in": "r²SCAN", "starting_structure": "a calculated one from the Alexandria database"}, "values": {"band_gap_eV": 0.0}, "ground_state": {"method": "r²SCAN", "program": "dft", "energy_above_hull_meV_per_atom": 31, "band_gap_eV": 0.0, "band_gap_with_spin_orbit_eV": 0.0, "magnetic_order": "ferromagnetic"}, "notes_on_the_results": {"notes": ["Neither spin has a gap at the Fermi level in HSE06."]}, "run_times": {"this_property": ["HSE06 single point with band energies (11 atoms, 120 k-points, bands at 13 k-points, spin-polarised): 24 min on 16 vCPUs (AMD EPYC).", "HSE06 single point, with its SCF unconverged, 2 runs (11 atoms, 120 k-points, spin-polarised): 5.8 to 6.4 min each on 16 vCPUs (AMD EPYC).", "Together these used 9.6 vCPU-hours."]}}